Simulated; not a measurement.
{"formula": "Au3NbTe4", "space_group": "P-43m", "property": "spin–orbit splittings at the band edges", "method": {"name": "r²SCAN with spin–orbit coupling", "program": "dft", "known_error": "In our tests on 11 semiconductors with no atom heavier than tellurium, r²SCAN's split-off energies were typically 5% under the measured ones (in Carrier and Wei, arXiv:cond-mat/0403409), while its gaps are usually too narrow, and its spin splittings have had only one test against measurement (Sakano et al., arXiv:1205.3005)."}, "notes": ["The bands, and so the gap, were made self-consistent with spin–orbit coupling, with no atom moved.", "Coordinates of k are in the reciprocal axes of the conventional cell.", "The remaining notes are on the crystal's structure and ground state.", "Without spin–orbit coupling, a narrow gap in r²SCAN+rVV10 of a compound of Sb, Te, Hg or Tl can be too wide as well as too narrow."], "values": {"r²SCAN_gap_without_the_coupling_eV": 1.19, "r²SCAN_gap_with_the_coupling_eV": 1.1, "valence_top_at": "near k = (0.5, 0.5, 0.49)", "conduction_bottom_at": "near k = (0.5, 0.5, 0.21)", "valence_split_off_energy_eV": 0.25, "valence_spin_splitting_meV": 2, "conduction_spin_splitting_meV": 0}, "structure": {"cell": {"a": 6.209}, "sites": [["Au", "3c", 0, 0.5, 0.5], ["Nb", "1b", 0.5, 0.5, 0.5], ["Te", "4e", 0.2462, 0.2462, 0.2462]], "relaxed_in": "r²SCAN+rVV10", "starting_structure": "a calculated one from the Alexandria database"}, "ground_state": {"method": "r²SCAN+rVV10", "program": "dft", "energy_above_hull_meV_per_atom": 1, "magnetic_order": "none"}, "notes_on_the_results": {"notes": ["Without the coupling, the valence edge at R is a threefold level. With it, the edge there is fourfold, counting spins, and a twofold level lies 253 meV lower, which is the split-off energy.", "Without the coupling, the conduction edge isn't a threefold level that lies clear of the other bands, so it gets no split-off energy.", "Spins at the valence edge: the band's two branches lie 1.6 meV apart. The edge lies 0.009 Å⁻¹ from R, where time reversal makes them meet, and 1.5 meV higher than the band there. At R the level is fourfold, or nearly, so no one linear coefficient describes it. In the directions that were tried, a step of 0.004 Å⁻¹ parts the two levels nearest the gap as an α of up to 0.11 eV Å would, which doesn't count.", "Spins at the conduction edge: the band's two branches lie within 1 meV of each other. The edge is a valley away from the k-points at which time reversal makes them meet, so it has no linear coefficient. Of such points the band comes nearest to the edge at X, 31 meV higher, near which its branches part by 2αk, with α of 0.07 eV Å across [1 0 0] and next to nothing along it."]}, "run_times": {"this_property": ["r²SCAN single point, 2 runs (8 atoms): 8 s (54 k-points) and 11 s (256 k-points) on 4 vCPUs (AMD EPYC).", "r²SCAN single point with band energies, 2 runs (8 atoms, 54 k-points): 11 s (bands at 14 k-points) and 13 s (bands at 19 k-points) on 4 vCPUs (AMD EPYC).", "r²SCAN+SOC single point with band energies (8 atoms, 54 k-points, with a search for the band edges over many further k-points): 25 s on 16 vCPUs (AMD EPYC).", "Together these used 9.5 vCPU-minutes."]}}